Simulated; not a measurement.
{"formula": "Cu2ZnIn2S5", "space_group": "Cm", "property": "point defect", "of": {"defect": "S vacancy", "site": ["S", "2a", 0.4963, 0, 0.7749]}, "method": {"name": "r²SCAN supercell at one k-point, searched from several starting structures in PBEsol, corrected for its size, and set against HSE06's band edges", "program": "VASP 6.6.1, with our DFT code for the band edges and the permittivity, and pydefect 0.10.1 for the correction", "known_error": "Seven anion vacancies' levels were 0.6 eV from measured ones on average; formation energies were 0.5 eV off for Schottky and Frenkel pairs, nearly all in halides, and a like calculation of neutral oxygen vacancies was 0.8 eV off."}, "notes": ["The remaining notes are on the crystal's structure and ground state.", "r²SCAN puts Cu's and Ag's filled d levels too high, so such a compound's gap is typically 0.6 to 1.1 eV too narrow, and can close."], "caution": "Some of these results are doubtful; see the notes after them.", "structure": {"cell": {"a": 20.263, "b": 3.91, "c": 5.477, "beta": 105.68}, "sites": [["Cu", "2a", 0, 0, 0], ["Cu", "2a", 0.1998, 0, 0.2017], ["Zn", "2a", 0.4062, 0, 0.4154], ["In", "2a", 0.5965, 0, 0.6031], ["In", "2a", 0.8025, 0, 0.8183], ["S", "2a", 0.1005, 0, 0.3269], ["S", "2a", 0.3004, 0, 0.5311], ["S", "2a", 0.4963, 0, 0.7749], ["S", "2a", 0.7001, 0, 0.98], ["S", "2a", 0.9073, 0, 0.1755]], "relaxed_in": "r²SCAN", "starting_structure": "a calculated one from the Materials Project"}, "values": {"host_band_gap_eV": 1.16, "stable_charges": [2, 0], "further_charges_may_be_stable": true, "transition_levels": [{"charges": "+2/0", "above_valence_band_eV": 0.09, "below_conduction_band_eV": 1.06}], "formation_energy_with_fermi_level_at_valence_band_top_eV": {"+2": 1.17, "0": 1.35}, "formation_energy_with_fermi_level_in_mid_gap_eV": 1.35, "growth_for_these_energies": {"favours_the_defect": "most", "chemical_potentials_from_elements_at_0_K_eV": {"S": -1.16}, "in_equilibrium_with": ["the phases into which the crystal would decompose, in its place", "elemental Cu", "solid CuInS₂ from the Materials Project", "solid InS from the Materials Project"]}, "opposite_growth": {"chemical_potentials_from_elements_at_0_K_eV": {"S": -0.05}, "in_equilibrium_with": ["the phases into which the crystal would decompose, in its place", "solid CuInS₂ from the Materials Project", "solid Cu₂InS₃ from Alexandria", "solid CuIn₅S₈ from the Materials Project"], "adds_to_formation_energy_eV": 1.11}}, "ground_state": {"method": "r²SCAN", "program": "our DFT code", "energy_above_hull_meV_per_atom": 12, "magnetic_order": "none"}, "notes_on_the_results": {"notes": ["Charges from +2 to 0 were calculated, in a supercell of 50 atoms whose images lie 9.5 Å apart. There, at one mean-value k-point, away from Γ, VASP relaxed nine defect structures with PBEsol, and then, with r²SCAN, the best at each charge that the defect held. A relaxation stops, often at its first step in the second functional, once it is predicted to gain under 4 meV more in the first or 8 meV in the second, and that gain is counted. One that runs out of steps may have up to 50 meV left. The size correction (after Kumagai and Oba) uses a static permittivity of 10.5 to 10.9 by axis, from our DFT code's perturbation theory with r²SCAN. That functional gives this crystal a direct gap of only 0.32 eV, so the permittivity is a rough one, from a coarse k-mesh that avoids the points of high symmetry. Of three sites it is on the one that is lowest at a charge of +2, by 0.13 and 0.16 eV in PBEsol. Its other charges were started only there, and on another site its levels may differ. Of the five sites that S has, only three were calculated.", "Aligned by the mean electrostatic potential, HSE06's valence-band top lies 0.69 eV below r²SCAN's, and its conduction-band bottom 0.13 eV above r²SCAN's, whose gap is 0.33 eV with the supercell's settings. Unless it is said below, a deep level stays put while those edges move, so its depth changes by that edge's shift.", "The level (+2/0) is where those two charges cross, but the charge +1 may be stable between them, since not every starting structure settled in the search for a distortion that traps its electron. The charge of 0 may not be stable at all, since the state at a charge of +1 may lie lower.", "At a charge of +2, its nearest Zn (at first 2.29 Å away) moves about 0.55 Å outwards, its 2 nearest Cu (at first 2.30 Å away) move about 0.6 Å outwards, and its nearest In (at first 2.46 Å away) moves about 0.75 Å outwards. At a charge of 0, its nearest Zn (at first 2.29 Å away) moves about 0.15 Å inwards, its 2 nearest Cu (at first 2.30 Å away) move about 0.55 Å outwards, and its nearest In (at first 2.46 Å away) moves about 0.6 Å inwards.", "These energies put the crystal 12 meV per atom above its competing phases of other formulas, which is within the functional's error, so it is taken as level with them, which narrows the chemical potentials' range or fixes them.", "No run was made at a negative charge, since the search stops where PBEsol shows no level of the defect's own for more electrons, so such a state isn't ruled out. Not every starting structure settled in the search for a distortion that traps an electron at a charge of +2, so a lower state at a charge of +1 may have been missed.", "These further numbers aren't settled. At a charge of +1 the search for a trapped electron found one that is bound by 0.58 eV, but its level reached the gap's other edge, where this method can't follow it. The distortion that traps the electron costs 0.51 eV, so that its light would peak at 0.06 eV. With a calculated band mass of 0.14 free-electron masses, a hydrogen-like model would bind the electron at a charge of +1 by roughly 0.067 eV.", "The level (+2/0) lies inside r²SCAN's own valence band, and would leave the gap if it moved with that edge to HSE06's. The level (+2/0) lies so near the valence-band top that the charge +2 may not be stable."]}, "run_times": {"this_property": ["Our DFT code, r²SCAN single point (10 atoms, 48 k-points): 11 s on 4 vCPUs (Intel Xeon 6975P-C).", "Our DFT code, HSE06 single point (10 atoms, 100 k-points): 2.9 min on 16 vCPUs (AMD EPYC).", "Our DFT code, r²SCAN single point with band energies (10 atoms, 100 k-points, bands at 4 k-points): 15 s on 4 vCPUs (AMD EPYC).", "Our DFT code, r²SCAN DFPT permittivity and Born charges with their ground state (10 atoms, 48 k-points): 2.2 min on 16 vCPUs (AMD EPYC).", "Our DFT code, r²SCAN DFPT Γ-point phonons with their ground state (10 atoms, 48 k-points): 14 min on 16 vCPUs (AMD EPYC).", "pydefect, finite-size charge corrections, 10 runs: 2 s each on 4 vCPUs (Intel Xeon), summing to 20 s.", "Its runs, timed or not, include those on the perfect crystal, and any on an element, but not those behind its hull of competing phases."]}}